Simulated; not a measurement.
{"formula": "SnPO3F", "space_group": "P2_1/c", "property": "shifts of the vibrations at Γ with pressure", "method": {"name": "harmonic modes at Γ, from force constants by displacements in r²SCAN+rVV10, in cells with 2% less and more volume, with the shape and atoms relaxed", "program": "The DFT code, with our own scripts for the modes and their slopes", "known_error": "In our tests on 14 insulators without moments, half of 62 measured slopes, all under 10 cm⁻¹ per GPa, were met within 0.4, and nine in ten within 1.1."}, "notes": ["A Grüneisen parameter is −d ln ν/d ln V, and a slope is that times the frequency over the bulk modulus, both at zero pressure and 0 K.", "Under 50 cm⁻¹ neither a Grüneisen parameter nor a slope counts as a value, since a small error in the forces can change them much.", "In our tests, two codes' Grüneisen parameters differed by up to 0.15 for lines above 170 cm⁻¹, and mostly by up to 0.4 for those from 90 to 150, and none under 90 was compared. For a line near 90 cm⁻¹ that pressure softens fast, they were −5.9 and −4.4.", "Polar modes are taken at their transverse frequencies.", "The cell's angles change too, so the axes' changes needn't add up to the volume's.", "The values leave out spin–orbit coupling.", "The remaining notes are on the crystal's structure and ground state.", "The gap in r²SCAN+rVV10 is typically 20 to 30% too narrow, by our tests."], "values": {"highest_mode_slope_cm-1_per_GPa": 5.1, "highest_mode_gruneisen_parameter": 0.1, "least_gruneisen_parameter_of_modes_from_50_cm-1": -0.2, "modes": [{"frequency_cm-1": 44, "symmetry": "Ag", "allowed_in": "Raman", "gruneisen_parameter": null, "slope_cm-1_per_GPa": null, "kinetic_energy_and_motion": "Sn 65%, O 20%"}, {"frequency_cm-1": 53, "symmetry": "Ag", "allowed_in": "Raman", "gruneisen_parameter": 2.8, "slope_cm-1_per_GPa": 6.5, "kinetic_energy_and_motion": "Sn 56%, O 24%"}, {"frequency_cm-1": 56, "symmetry": "Au", "allowed_in": "infrared", "gruneisen_parameter": 0.9, "slope_cm-1_per_GPa": 2.2, "kinetic_energy_and_motion": "Sn 66%, O 15%"}, {"frequency_cm-1": 57, "symmetry": "Bg", "allowed_in": "Raman", "gruneisen_parameter": 3.9, "slope_cm-1_per_GPa": 9.8, "kinetic_energy_and_motion": "Sn 65%, O 20%"}, {"frequency_cm-1": 69, "symmetry": "Bu", "allowed_in": "infrared", "gruneisen_parameter": 0.7, "slope_cm-1_per_GPa": 2.2, "kinetic_energy_and_motion": "Sn 68%, O 22%"}, {"frequency_cm-1": 72, "symmetry": "Ag", "allowed_in": "Raman", "gruneisen_parameter": 0.8, "slope_cm-1_per_GPa": 2.5, "kinetic_energy_and_motion": "Sn 77%"}, {"frequency_cm-1": 86, "symmetry": "Bg", "allowed_in": "Raman", "gruneisen_parameter": 1.4, "slope_cm-1_per_GPa": 5.2, "kinetic_energy_and_motion": "Sn 79%"}, {"frequency_cm-1": 86, "symmetry": "Au", "allowed_in": "infrared", "gruneisen_parameter": 0.6, "slope_cm-1_per_GPa": 2.2, "kinetic_energy_and_motion": "Sn 71%"}, {"frequency_cm-1": 94, "symmetry": "Bg", "allowed_in": "Raman", "gruneisen_parameter": 1.4, "slope_cm-1_per_GPa": 5.9, "kinetic_energy_and_motion": "Sn 66%, O 18%"}, {"frequency_cm-1": 121, "symmetry": "Bu", "allowed_in": "infrared", "gruneisen_parameter": 1.2, "slope_cm-1_per_GPa": 6.6, "kinetic_energy_and_motion": "F 51%, O 36%; turns PO₃F groups"}, {"frequency_cm-1": 130, "symmetry": "Ag", "allowed_in": "Raman", "gruneisen_parameter": 1.9, "slope_cm-1_per_GPa": 10.6, "kinetic_energy_and_motion": "F 53%, O 31%"}, {"frequency_cm-1": 130, "symmetry": "Au", "allowed_in": "infrared", "gruneisen_parameter": 1.1, "slope_cm-1_per_GPa": 6.2, "kinetic_energy_and_motion": "F 45%, O 26%, Sn 24%"}, {"frequency_cm-1": 132, "symmetry": "Bg", "allowed_in": "Raman", "gruneisen_parameter": 1.4, "slope_cm-1_per_GPa": 8.2, "kinetic_energy_and_motion": "F 53%, O 27%; turns PO₃F groups"}, {"frequency_cm-1": 140, "symmetry": "Bu", "allowed_in": "infrared", "gruneisen_parameter": 0.9, "slope_cm-1_per_GPa": 5.8, "kinetic_energy_and_motion": "O 61%, Sn 27%"}, {"frequency_cm-1": 141, "symmetry": "Ag", "allowed_in": "Raman", "gruneisen_parameter": 1.3, "slope_cm-1_per_GPa": 7.8, "kinetic_energy_and_motion": "O 73%"}, {"frequency_cm-1": 144, "symmetry": "Au", "allowed_in": "infrared", "gruneisen_parameter": 0.7, "slope_cm-1_per_GPa": 4.2, "kinetic_energy_and_motion": "O 77%; turns PO₃F groups"}, {"frequency_cm-1": 154, "symmetry": "Bu", "allowed_in": "infrared", "gruneisen_parameter": -0.2, "slope_cm-1_per_GPa": -1.1, "kinetic_energy_and_motion": "F 34%, O 34%, Sn 26%"}, {"frequency_cm-1": 171, "symmetry": "Bg", "allowed_in": "Raman", "gruneisen_parameter": 1.51, "slope_cm-1_per_GPa": 11.3, "kinetic_energy_and_motion": "O 74%; turns PO₃F groups"}, {"frequency_cm-1": 171, "symmetry": "Ag", "allowed_in": "Raman", "gruneisen_parameter": 0.38, "slope_cm-1_per_GPa": 2.8, "kinetic_energy_and_motion": "O 51%, Sn 23%, F 20%"}, {"frequency_cm-1": 173, "symmetry": "Au", "allowed_in": "infrared", "gruneisen_parameter": 0.66, "slope_cm-1_per_GPa": 5.0, "kinetic_energy_and_motion": "O 60%, Sn 21%"}, {"frequency_cm-1": 186, "symmetry": "Bg", "allowed_in": "Raman", "gruneisen_parameter": 1.54, "slope_cm-1_per_GPa": 12.5, "kinetic_energy_and_motion": "O 72%, P 16%"}, {"frequency_cm-1": 188, "symmetry": "Au", "allowed_in": "infrared", "gruneisen_parameter": 0.04, "slope_cm-1_per_GPa": 0.3, "kinetic_energy_and_motion": "O 31%, F 26%, P 24%; shifts PO₃F groups"}, {"frequency_cm-1": 197, "symmetry": "Ag", "allowed_in": "Raman", "gruneisen_parameter": 0.25, "slope_cm-1_per_GPa": 2.1, "kinetic_energy_and_motion": "F 50%, O 31%, Sn 17%"}, {"frequency_cm-1": 197, "symmetry": "Bg", "allowed_in": "Raman", "gruneisen_parameter": 0.63, "slope_cm-1_per_GPa": 5.4, "kinetic_energy_and_motion": "F 48%, O 34%; turns PO₃F groups"}, {"frequency_cm-1": 204, "symmetry": "Bu", "allowed_in": "infrared", "gruneisen_parameter": 0.61, "slope_cm-1_per_GPa": 5.5, "kinetic_energy_and_motion": "O 63%, F 30%; turns PO₃F groups"}, {"frequency_cm-1": 206, "symmetry": "Au", "allowed_in": "infrared", "gruneisen_parameter": 0.67, "slope_cm-1_per_GPa": 6.0, "kinetic_energy_and_motion": "F 52%, O 30%; turns PO₃F groups"}, {"frequency_cm-1": 225, "symmetry": "Bu", "allowed_in": "infrared", "gruneisen_parameter": 0.36, "slope_cm-1_per_GPa": 3.5, "kinetic_energy_and_motion": "O 37%, F 28%, P 23%"}, {"frequency_cm-1": 227, "symmetry": "Ag", "allowed_in": "Raman", "gruneisen_parameter": 0.76, "slope_cm-1_per_GPa": 7.5, "kinetic_energy_and_motion": "O 48%, P 23%, F 23%"}, {"frequency_cm-1": 228, "symmetry": "Au", "allowed_in": "infrared", "gruneisen_parameter": 0.24, "slope_cm-1_per_GPa": 2.4, "kinetic_energy_and_motion": "O 62%, Sn 20%"}, {"frequency_cm-1": 231, "symmetry": "Bg", "allowed_in": "Raman", "gruneisen_parameter": 0.25, "slope_cm-1_per_GPa": 2.5, "kinetic_energy_and_motion": "O 57%, Sn 23%"}, {"frequency_cm-1": 236, "symmetry": "Bg", "allowed_in": "Raman", "gruneisen_parameter": 0.18, "slope_cm-1_per_GPa": 1.9, "kinetic_energy_and_motion": "F 31%, Sn 28%, P 22%"}, {"frequency_cm-1": 246, "symmetry": "Bu", "allowed_in": "infrared", "gruneisen_parameter": -0.16, "slope_cm-1_per_GPa": -1.7, "kinetic_energy_and_motion": "O 43%, Sn 41%"}, {"frequency_cm-1": 247, "symmetry": "Ag", "allowed_in": "Raman", "gruneisen_parameter": 0.01, "slope_cm-1_per_GPa": 0.1, "kinetic_energy_and_motion": "O 50%, Sn 36%"}, {"frequency_cm-1": 391, "symmetry": "Au", "allowed_in": "infrared", "gruneisen_parameter": 0.23, "slope_cm-1_per_GPa": 3.8, "kinetic_energy_and_motion": "O 80%, F 18%; bends PO₃F groups"}, {"frequency_cm-1": 392, "symmetry": "Bg", "allowed_in": "Raman", "gruneisen_parameter": 0.24, "slope_cm-1_per_GPa": 4.1, "kinetic_energy_and_motion": "O 80%, F 17%; bends PO₃F groups"}, {"frequency_cm-1": 404, "symmetry": "Bu", "allowed_in": "infrared", "gruneisen_parameter": 0.3, "slope_cm-1_per_GPa": 5.3, "kinetic_energy_and_motion": "O 83%, F 16%; bends PO₃F groups"}, {"frequency_cm-1": 405, "symmetry": "Ag", "allowed_in": "Raman", "gruneisen_parameter": 0.37, "slope_cm-1_per_GPa": 6.5, "kinetic_energy_and_motion": "O 82%, F 16%; bends PO₃F groups"}, {"frequency_cm-1": 412, "symmetry": "Ag", "allowed_in": "Raman", "gruneisen_parameter": 0.06, "slope_cm-1_per_GPa": 1.1, "kinetic_energy_and_motion": "O 84%; bends PO₃F groups"}, {"frequency_cm-1": 413, "symmetry": "Bu", "allowed_in": "infrared", "gruneisen_parameter": 0.06, "slope_cm-1_per_GPa": 1.1, "kinetic_energy_and_motion": "O 81%; bends PO₃F groups"}, {"frequency_cm-1": 438, "symmetry": "Bg", "allowed_in": "Raman", "gruneisen_parameter": 0.05, "slope_cm-1_per_GPa": 1.0, "kinetic_energy_and_motion": "O 81%; bends PO₃F groups"}, {"frequency_cm-1": 457, "symmetry": "Au", "allowed_in": "infrared", "gruneisen_parameter": 0.13, "slope_cm-1_per_GPa": 2.6, "kinetic_energy_and_motion": "O 84%; bends PO₃F groups"}, {"frequency_cm-1": 492, "symmetry": "Bu", "allowed_in": "infrared", "gruneisen_parameter": 0.03, "slope_cm-1_per_GPa": 0.7, "kinetic_energy_and_motion": "O 63%, P 20%, F 17%; bends PO₃F groups"}, {"frequency_cm-1": 494, "symmetry": "Ag", "allowed_in": "Raman", "gruneisen_parameter": 0.1, "slope_cm-1_per_GPa": 2.2, "kinetic_energy_and_motion": "O 63%, P 21%, F 16%; bends PO₃F groups"}, {"frequency_cm-1": 508, "symmetry": "Au", "allowed_in": "infrared", "gruneisen_parameter": 0.14, "slope_cm-1_per_GPa": 3.1, "kinetic_energy_and_motion": "O 65%, P 21%; bends PO₃F groups"}, {"frequency_cm-1": 515, "symmetry": "Bg", "allowed_in": "Raman", "gruneisen_parameter": 0.21, "slope_cm-1_per_GPa": 4.8, "kinetic_energy_and_motion": "O 66%, P 22%; bends PO₃F groups"}, {"frequency_cm-1": 531, "symmetry": "Ag", "allowed_in": "Raman", "gruneisen_parameter": 0.02, "slope_cm-1_per_GPa": 0.5, "kinetic_energy_and_motion": "O 59%, P 29%; bends PO₃F groups"}, {"frequency_cm-1": 533, "symmetry": "Bu", "allowed_in": "infrared", "gruneisen_parameter": 0.0, "slope_cm-1_per_GPa": -0.1, "kinetic_energy_and_motion": "O 59%, P 30%; bends PO₃F groups"}, {"frequency_cm-1": 535, "symmetry": "Au", "allowed_in": "infrared", "gruneisen_parameter": 0.01, "slope_cm-1_per_GPa": 0.3, "kinetic_energy_and_motion": "O 61%, P 25%; bends PO₃F groups"}, {"frequency_cm-1": 552, "symmetry": "Bg", "allowed_in": "Raman", "gruneisen_parameter": 0.11, "slope_cm-1_per_GPa": 2.7, "kinetic_energy_and_motion": "O 59%, P 25%; bends PO₃F groups"}, {"frequency_cm-1": 555, "symmetry": "Au", "allowed_in": "infrared", "gruneisen_parameter": -0.08, "slope_cm-1_per_GPa": -1.9, "kinetic_energy_and_motion": "O 63%, P 26%; bends PO₃F groups"}, {"frequency_cm-1": 574, "symmetry": "Bg", "allowed_in": "Raman", "gruneisen_parameter": 0.03, "slope_cm-1_per_GPa": 0.7, "kinetic_energy_and_motion": "O 73%, P 17%; bends PO₃F groups"}, {"frequency_cm-1": 574, "symmetry": "Bu", "allowed_in": "infrared", "gruneisen_parameter": 0.0, "slope_cm-1_per_GPa": 0.1, "kinetic_energy_and_motion": "O 66%, P 20%; bends PO₃F groups"}, {"frequency_cm-1": 579, "symmetry": "Ag", "allowed_in": "Raman", "gruneisen_parameter": 0.03, "slope_cm-1_per_GPa": 0.8, "kinetic_energy_and_motion": "O 66%, P 22%; bends PO₃F groups"}, {"frequency_cm-1": 825, "symmetry": "Au", "allowed_in": "infrared", "gruneisen_parameter": -0.09, "slope_cm-1_per_GPa": -3.3, "kinetic_energy_and_motion": "F 57%, P 36%; stretches P–F"}, {"frequency_cm-1": 840, "symmetry": "Bu", "allowed_in": "infrared", "gruneisen_parameter": -0.08, "slope_cm-1_per_GPa": -3.0, "kinetic_energy_and_motion": "F 55%, P 37%; stretches P–F"}, {"frequency_cm-1": 846, "symmetry": "Ag", "allowed_in": "Raman", "gruneisen_parameter": 0.0, "slope_cm-1_per_GPa": 0.1, "kinetic_energy_and_motion": "F 57%, P 36%; stretches P–F"}, {"frequency_cm-1": 847, "symmetry": "Bg", "allowed_in": "Raman", "gruneisen_parameter": 0.0, "slope_cm-1_per_GPa": 0.1, "kinetic_energy_and_motion": "F 57%, P 33%; stretches P–F"}, {"frequency_cm-1": 1007, "symmetry": "Au", "allowed_in": "infrared", "gruneisen_parameter": 0.02, "slope_cm-1_per_GPa": 0.8, "kinetic_energy_and_motion": "O 87%; stretches P–O symmetrically"}, {"frequency_cm-1": 1010, "symmetry": "Bg", "allowed_in": "Raman", "gruneisen_parameter": 0.02, "slope_cm-1_per_GPa": 1.0, "kinetic_energy_and_motion": "O 83%, P 16%; stretches P–O symmetrically"}, {"frequency_cm-1": 1010, "symmetry": "Ag", "allowed_in": "Raman", "gruneisen_parameter": 0.03, "slope_cm-1_per_GPa": 1.1, "kinetic_energy_and_motion": "O 86%; stretches P–O symmetrically"}, {"frequency_cm-1": 1011, "symmetry": "Bu", "allowed_in": "infrared", "gruneisen_parameter": 0.0, "slope_cm-1_per_GPa": 0.0, "kinetic_energy_and_motion": "O 85%; stretches P–O symmetrically"}, {"frequency_cm-1": 1068, "symmetry": "Au", "allowed_in": "infrared", "gruneisen_parameter": 0.09, "slope_cm-1_per_GPa": 4.4, "kinetic_energy_and_motion": "O 58%, P 42%; stretches P–O antisymmetrically"}, {"frequency_cm-1": 1075, "symmetry": "Ag", "allowed_in": "Raman", "gruneisen_parameter": 0.13, "slope_cm-1_per_GPa": 6.0, "kinetic_energy_and_motion": "O 56%, P 44%; stretches P–O antisymmetrically"}, {"frequency_cm-1": 1077, "symmetry": "Bu", "allowed_in": "infrared", "gruneisen_parameter": 0.13, "slope_cm-1_per_GPa": 6.1, "kinetic_energy_and_motion": "O 55%, P 44%; stretches P–O antisymmetrically"}, {"frequency_cm-1": 1078, "symmetry": "Bg", "allowed_in": "Raman", "gruneisen_parameter": 0.14, "slope_cm-1_per_GPa": 6.4, "kinetic_energy_and_motion": "O 58%, P 42%; stretches P–O antisymmetrically"}, {"frequency_cm-1": 1110, "symmetry": "Ag", "allowed_in": "Raman", "gruneisen_parameter": 0.15, "slope_cm-1_per_GPa": 7.3, "kinetic_energy_and_motion": "O 59%, P 41%; stretches P–O antisymmetrically"}, {"frequency_cm-1": 1112, "symmetry": "Bu", "allowed_in": "infrared", "gruneisen_parameter": 0.14, "slope_cm-1_per_GPa": 6.7, "kinetic_energy_and_motion": "O 59%, P 41%; stretches P–O antisymmetrically"}, {"frequency_cm-1": 1133, "symmetry": "Au", "allowed_in": "infrared", "gruneisen_parameter": 0.08, "slope_cm-1_per_GPa": 3.7, "kinetic_energy_and_motion": "O 59%, P 41%; stretches P–O antisymmetrically"}, {"frequency_cm-1": 1187, "symmetry": "Bg", "allowed_in": "Raman", "gruneisen_parameter": 0.1, "slope_cm-1_per_GPa": 5.1, "kinetic_energy_and_motion": "O 60%, P 40%; stretches P–O antisymmetrically"}], "bulk_modulus_GPa": 23, "percent_change_of_axes_for_1_percent_of_volume": {"a": 0.14, "b": 0.39, "c": 0.51}}, "structure": {"cell": {"a": 4.623, "b": 12.443, "c": 6.099, "beta": 98.1}, "sites": [["Sn", "4e", 0.0289, 0.1249, 0.2655], ["P", "4e", 0.4029, 0.6483, 0.8419], ["O", "4e", 0.2132, 0.7302, 0.7071], ["O", "4e", 0.2401, 0.5752, 0.9829], ["O", "4e", 0.3138, 0.1948, 0.5387], ["F", "4e", 0.4998, 0.5718, 0.6614]], "relaxed_in": "r²SCAN+rVV10", "starting_structure": "a calculated one from the Materials Project"}, "ground_state": {"method": "r²SCAN+rVV10", "program": "dft", "energy_above_hull_meV_per_atom": 0, "magnetic_order": "none"}, "notes_on_the_results": {"notes": ["A separate calculation of its harmonic spectrum, by frozen waves, found no imaginary mode at its own wavevectors."]}, "run_times": {"this_property": ["r²SCAN+rVV10 relaxation in a fixed cell, 7 runs (24 atoms, 112 k-points): from 14 s (1 step) to 34 s (6 steps) on 16 vCPUs (AMD EPYC), summing to 3.0 min.", "r²SCAN+rVV10 finite-difference Γ-point phonons with their ground state, 2 runs (24 atoms, 24 k-points): 2.2 min each on 16 vCPUs (AMD EPYC).", "r²SCAN+rVV10 finite-difference Γ-point phonons with their ground state (24 atoms, 24 k-points): 2.0 min on 16 vCPUs (AMD EPYC).", "Together these used 2.5 vCPU-hours."]}}